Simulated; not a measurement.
{"formula": "YNiB4", "space_group": "I4/mmm", "property": "surface energy and work function", "of": {"face": "(1 1 0)", "terminations": ["B, with B at 0.41 Å and Y at 0.59 Å beneath it as cut", "Ni, with B at 0.33 Å beneath it as cut"]}, "method": {"name": "r²SCAN on a slab", "program": "dft", "known_error": "In our r²SCAN tests, work functions were 0.2 eV too low on average and up to 0.7 (37 faces of 16 crystals), and five elements' mean surface energies within 21% of measurement; compounds' are untested."}, "notes": ["The slab has no spin, so any moment that Ni would take up at the face is left out.", "The surface stress is rough: in our test on one face of a metal, it went from 0.8 to 1.9 N/m with the mesh and the thickness.", "The cut breaks 35.4 Y–B (2.76 to 2.87 Å), 13.3 Ni–B (2.07 to 2.18 Å), 8.9 Y–Ni (2.95 Å) and 4.4 B–B (1.68 Å) bonds per nm², for the two new faces together.", "The slab's two sides differ, so its energy and stress are their means, and any pair of numbers is in the order of the terminations.", "The slab is bare and stoichiometric. A learned potential (PET-OMat) chose its cut and starting positions, from which r²SCAN relaxed it, with its middle held. A reconstruction may have been missed, and no other thickness was tried."], "values": {"mean_surface_energy_J_per_m2": 2.51, "work_function_eV": [3.93, 4.57], "mean_tensile_surface_stress_averaged_over_directions_N_per_m": 1.4, "outer_atoms_move_out_from_slab_middle_A": [{"B": -0.06}, {"Ni": -0.11}]}, "structure": {"cell": {"a": 7.511, "c": 8.508}, "sites": [["Y", "4d", 0, 0.5, 0.25], ["Y", "4e", 0, 0, 0.2962], ["Ni", "8i", 0.2274, 0, 0], ["B", "16l", 0.2237, 0.3881, 0], ["B", "16m", 0.233, 0.233, 0.1524]], "relaxed_in": "r²SCAN", "starting_structure": "a calculated one from the Materials Project", "slab": {"atoms": 48, "thickness_A": 10.6, "surface_cell": {"a": 6.8, "b": 6.8, "gamma": 102.6}}}, "ground_state": {"method": "r²SCAN", "program": "dft", "energy_above_hull_meV_per_atom": 0, "magnetic_order": "none"}, "notes_on_the_results": {"notes": ["Another cut of this face gives 2.49 J/m², as the mean of its two sides."]}, "run_times": {"this_property": ["The learned potential PET-OMat, first guess at the structure, which DFT may not use (24 atoms): 14 s on 4 vCPUs (AMD EPYC).", "The learned potential PET-OMat, screening and relaxations of candidate slabs, 4 runs: from 2.3 min (at most 112 atoms, 1 face) to 4.8 min (at most 200 atoms, 5 faces) on 16 vCPUs (AMD EPYC), summing to 15 min.", "r²SCAN relaxation in a fixed cell, 5 runs (cell with vacuum): from 44 s (48 atoms, 36 k-points, 7 steps) to 2.2 min (96 atoms, 18 k-points, 7 steps) on 16 vCPUs (AMD EPYC), summing to 7.8 min.", "r²SCAN single point, 9 runs: from 32 s (24 atoms, 768 k-points) to 2.2 min (24 atoms, 1,044 k-points) on 16 vCPUs (AMD EPYC), summing to 14 min.", "Together these used 9.6 vCPU-hours.", "These runs were for 5 cuts of its faces together."]}}